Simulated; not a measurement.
{"formula": "YbNi2Ge", "space_group": "P6_3/mmc", "property": "electric field gradients and quadrupole couplings", "method": {"name": "r²SCAN", "program": "our DFT code", "known_error": "In our tests on 74 crystals, 83 quadrupole couplings of various elements lay typically 10% from the measured ones, and within 25% four times in five, though small ones can be far off."}, "notes": ["The gradients are for atoms at rest. Vzz is the tensor's principal value of largest size. A coupling is the size of eQVzz/h, for the isotope's tabulated quadrupole moment Q (Stone, IAEA, INDC(NDS)-0833, 2021).", "Spin–orbit coupling is left out, which can move the gradients at and beside Yb. In our tests it moved some heavy elements' by next to nothing, and Bi's in Bi₂Se₃ by over half.", "The gradient at Ni is less sure than the known error says. In our repeats of gradients over 0.3 × 10²¹ V/m² that passed our other checks, our DFT code's and VASP's sizes differed by over a quarter at 17 of 48 sites of Ni and 12 of 44 of Ir, against 4% of all others.", "The remaining notes are on the crystal's structure and ground state.", "r²SCAN binds trivalent Yb too weakly, by about 0.6 eV for each Yb atom beyond its usual error, and divalent YbCl₂ by 0.4, in our tests against measurement. It also puts Yb's filled 4f levels too high, which narrows the gap of a compound of divalent Yb or closes it."], "caution": "Some of these results are doubtful; see the notes after them.", "structure": {"cell": {"a": 4.037, "c": 9.314}, "sites": [["Yb", "2c", "1/3", "2/3", 0.25], ["Ni", "4f", "1/3", "2/3", 0.5496], ["Ge", "2a", 0, 0, 0]], "relaxed_in": "r²SCAN", "starting_structure": "a calculated one from the Alexandria database"}, "values": {"sites": {"Yb": {"Vzz_1e21_V_per_m2": null}, "Ni": {"Vzz_1e21_V_per_m2": 2.65, "asymmetry": 0.0, "isotope": "61Ni", "quadrupole_coupling_size_MHz": 10.4, "highest_NQR_line_MHz": 5.18}, "Ge": {"Vzz_1e21_V_per_m2": 12.1, "asymmetry": 0.0, "Vzz_axis": "along c", "isotope": "73Ge", "quadrupole_coupling_size_MHz": 57.2, "highest_NQR_line_MHz": 9.54}}}, "ground_state": {"method": "r²SCAN", "program": "our DFT code", "energy_above_hull_meV_per_atom": 42, "magnetic_order": "none"}, "notes_on_the_results": {"notes": ["In 10²¹ V/m², Vzz comes out as −14.0 (asymmetry 0.00) at Yb. That isn't given as a value, since the f shell may be partly filled, and this calculation can't be relied on for which of its orbitals are filled.", "By Löwdin's projections, Ge's p orbital along the axis of Vzz holds 1.03 electrons, and the two across it 1.11 each on average. These counts move charge from anions to cations, so they compare only between sites with like neighbours, and to about 0.03 electron. In our tests an imbalance of under 0.2 electron followed the gradient poorly.", "At Ni, a coarser mesh of k-points may change the gradient by up to a quarter, or by 0.04 × 10²¹ V/m² where it is small.", "The remaining notes are on the crystal's structure and ground state.", "Spin–orbit coupling takes the ground state's density of states at the Fermi level from 0.95 to 2.03 per eV per atom. So large a change may come from a sharp peak, and is then unreliable."]}, "run_times": {"this_property": ["Our DFT code, r²SCAN single point with electric field gradients (8 atoms, 3,600 k-points): 13 s on 16 vCPUs (AMD EPYC).", "Our DFT code, r²SCAN single point with electric field gradients (8 atoms, 1,792 k-points): 22 s on 4 vCPUs (AMD EPYC).", "Our DFT code, r²SCAN single point (8 atoms, 864 k-points): 19 s on 4 vCPUs (AMD EPYC).", "Together these used 6.2 vCPU-minutes."]}}